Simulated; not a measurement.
{"formula": "Bi2NiGeO6", "space_group": "R3", "property": "relaxed structure and formation energy", "method": {"name": "r²SCAN+U (U = 2.4 eV on Ni)", "program": "dft", "known_error": "On oxides and halides with a U in our tests, it missed measured formation enthalpies by 0.03 eV per atom and volumes by 1% on average. Its competing phases and elements may have used any of our builds. Put on one zero, their energies agreed within 0.13 meV per atom in nine of ten, but about one magnetic run in fifty ended in another state."}, "notes": ["A learned potential took the relaxation's first steps, and DFT finished it. No distortion of lower symmetry was looked for, except any that an order of spins or orbitals brings, so the crystal may be unstable against one.", "The values with spin–orbit coupling rest on a further run, with no atom moved and the spins started along c. All the others leave it out. In our tests on four compounds of Pb, formation energies lay 0.12 eV per atom below measured enthalpies on average without the coupling, and 0.03 below with it.", "The hull is built from a list of measured and predicted phases of these elements, in the same method. Most of those were relaxed by a learned potential and then loosely by DFT, which in a few left the potential's cell as it was.", "The energies of the metals with a U, and of O₂, F₂ and Cl₂, each have a shift that is fitted to measured formation enthalpies.", "A label such as Bi1 counts that element's sites, in the structure's order.", "Our list of phases has no other structure of this formula, so none was compared.", "Its gap is called direct or indirect in the zone of the magnetic cell, which is twice as large as the crystal's primitive cell and folds its bands.", "In our tests on oxides of divalent Mn or Ni, the gap in r²SCAN with a U was mostly too narrow, by up to 1.8 eV.", "With spin–orbit coupling a gap in r²SCAN+U is usually too narrow, so it needn't be nearer the real one than the gap without.", "r²SCAN+U can choose the wrong magnetic order, or give one to a crystal that really has none."], "structure": {"cell": {"a": 5.524, "c": 13.636}, "sites": [["Bi", "3a", 0, 0, 0], ["Bi", "3a", 0, 0, 0.5005], ["Ni", "3a", 0, 0, 0.2257], ["Ge", "3a", 0, 0, 0.721], ["O", "9b", 0.0006, 0.441, 0.4559], ["O", "9b", 0.115, 0.7487, 0.2945]], "relaxed_in": "r²SCAN+U (U = 2.4 eV on Ni)", "before_relaxation": {"source": "a calculated one from the Alexandria database", "space_group": "R3", "cell": {"a": 5.577, "c": 13.806}, "sites": [["Bi", "3a", 0, 0, 0], ["Bi", "3a", 0, 0, 0.5002], ["Ni", "3a", 0, 0, 0.226], ["Ge", "3a", 0, 0, 0.7213], ["O", "9b", 0.0005, 0.4346, 0.4565], ["O", "9b", 0.1089, 0.7434, 0.2948]]}}, "values": {"formation_energy_eV_per_atom": -1.492, "energy_above_hull_meV_per_atom": 66, "band_gap_eV": 3.26, "gap_is_direct": false, "least_direct_gap_eV": 3.44, "density_g_per_cm3": 8.92, "volume_Å3_per_atom": 12.01, "magnetic_order": "antiferromagnetic", "kind_of_order_is_decided_in_this_method": true, "net_moment_μB_per_formula_unit": 0.0, "formation_energy_with_spin_orbit_eV_per_atom": -1.396, "band_gap_with_spin_orbit_eV": 2.93, "dimensions_of_bonding": 3, "is_polar": true, "nearest_neighbours_Å": {"Ge–O": 1.87, "Ni–O": 2.02, "Bi–O": 2.29}, "neighbours": {"Bi1": "6 O (3 at 2.34 and 3 at 2.45 Å)", "Bi2": "6 O (3 at 2.29 and 3 at 2.51 Å)", "Ni": "6 O (3 at 2.02 and 3 at 2.15 Å) [NiO₆ octahedron, angles 82 to 100°]", "Ge": "6 O (3 at 1.87 and 3 at 1.95 Å) [GeO₆ octahedron, angles 82 to 97°]", "O1": "1 Ge at 1.87 Å, 1 Ni at 2.15 Å and 2 Bi at 2.34 and 2.51 Å", "O2": "1 Ge at 1.95 Å, 1 Ni at 2.02 Å (Ge–O–Ni 154°) and 2 Bi at 2.29 and 2.45 Å"}, "shortest_distances_of_other_pairs_Å": {"Bi–Ge": 3.01, "Bi–Ni": 3.08, "Ni–Ge": 3.88, "Bi–Bi": 3.91}, "lowest_mixture_of_other_formulas": [{"formula": "Bi12GeO20", "space_group": "I23", "share_of_atoms": 0.412, "formation_energy_eV_per_atom": -1.453, "structure_is_from": "the Materials Project"}, {"formula": "Ni2GeO4", "space_group": "Fd-3m", "share_of_atoms": 0.35, "formation_energy_eV_per_atom": -1.587, "structure_is_from": "the Materials Project"}, {"formula": "Bi4Ge3O12", "space_group": "I-43d", "share_of_atoms": 0.237, "formation_energy_eV_per_atom": -1.696, "structure_is_from": "the Materials Project"}], "energy_above_that_mixture_meV_per_atom": 66}, "notes_on_the_results": {"notes": ["Through its 6 O, Bi1 shares a face with 1 Ni, edges with 3 Ge, and corners with 6 Bi (Bi–O–Bi 108 to 111°) and 3 Ni. Through its 6 O, Bi2 shares a face with 1 Ge, edges with 3 Ni, and corners with 6 Bi (Bi–O–Bi 108 to 111°) and 3 Ge. Through its 6 O, Ni shares a face with 1 Bi, edges with 3 Bi, and corners with 3 Bi and 6 Ge. Through its 6 O, Ge shares a face with 1 Bi, edges with 3 Bi, and corners with 3 Bi and 6 Ni.", "The formation energy is relative to rhombohedral Bi, Ni's fitted energy, diamond Ge and O₂'s fitted energy.", "Occupations of the d shells' natural orbitals, out of 1 for each spin, with U = 2.4 eV on Ni: Ni, majority 1.00 × 3, 0.99 × 2 and minority 1.00 × 2, 0.99, 0.14 × 2."]}, "run_times": {"relaxation_and_ground_state": ["The learned potential PET-OMat, first guess at the structure, which DFT may not use (10 atoms): 14 s on 4 vCPUs (Intel Xeon).", "r²SCAN+U single point, 5 runs: from 6 s (10 atoms, 4×4×4 k-mesh, light settings) to 30 s (10 atoms, 7×7×7 k-mesh, spin-polarised) on 4 vCPUs (AMD EPYC), summing to 66 s.", "r²SCAN+U single point, 4 runs (spin-polarised): from 8 s (20 atoms, 32 k-points, light settings) to 58 s (20 atoms, 200 k-points) on 16 vCPUs (AMD EPYC), summing to 89 s.", "r²SCAN+U relaxation (10 atoms, 4×4×4 k-mesh, spin-polarised, 7 steps): 19 s on 4 vCPUs (AMD EPYC).", "r²SCAN+U single point with band energies, 4 runs (20 atoms, spin-polarised): from 15 s (24 k-points, bands at 14 k-points) to 81 s (200 k-points, bands at 151 k-points) on 16 vCPUs (AMD EPYC), summing to 3.5 min.", "r²SCAN+U+SOC single point with band energies, 2 runs (20 atoms, 24 k-points): 45 s (bands at 14 k-points) and 63 s (with a search for the band edges over many further k-points) on 16 vCPUs (AMD EPYC).", "Together these used 1.9 vCPU-hours."]}}